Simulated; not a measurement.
{"formula": "Ag2ZrTe3", "space_group": "C2/m", "property": "refractive index and optical absorption", "method": {"name": "r²SCAN+rVV10 by independent particles, moved to HSE06's gap, without excitons, local fields, phonons or spin–orbit coupling", "program": "dft", "known_error": "In our tests on 54 crystals with direct gaps over 1.2 eV, it missed the refractive index measured below the gap by 3% on average, while Abbe numbers were about a quarter too high, and absorption near the edge was often only half the measured."}, "notes": ["If p, d or f levels of Te form a band edge, spin–orbit coupling mixes them, which can brighten a weak or forbidden transition, though not one that parity forbids, and can shrink the spread between polarisations.", "The onsets share the error of HSE06's gap. In our tests on nine compounds of Cu with an early transition metal, HSE06 was usually too wide, by 0.3 eV on average, and in two such oxides of Ag it was within 0.25.", "Coordinates of k are in the reciprocal axes of the conventional cell.", "The remaining notes are on the crystal's structure and ground state.", "r²SCAN+rVV10 puts Cu's and Ag's filled d levels too high, so such a compound's gap is typically 0.6 to 1.1 eV too narrow, and can close."], "caution": "Some of these results are doubtful; see the notes after them.", "values": {"refractive_index_at_long_wavelengths": 3.5, "electronic_permittivity": 12.3, "refractive_index_at_589_nm": 3.93, "refractive_index_at_589_nm_by_polarisation": {"along b": 3.68, "at 45° from c": 3.78, "at 42° from a": 4.32}, "birefringence_at_long_wavelengths": 0.291, "birefringence_at_589_nm": 0.639, "abbe_number": null, "onset_of_direct_absorption_at_1_per_μm_eV": 1.11, "onset_above_band_gap_eV": 0.22, "onset_of_direct_absorption_at_10_per_μm_eV": 1.5, "direct_absorption_at_589_nm_per_μm": 24, "efficiency_of_an_ideal_solar_cell_0.5_μm_thick_by_direct_absorption_percent": 24.1}, "structure": {"cell": {"a": 21.019, "b": 4.216, "c": 7.533, "beta": 92.97}, "sites": [["Ag", "4i", 0.04, 0, 0.1584], ["Ag", "4i", 0.2921, 0, 0.5506], ["Zr", "4i", 0.3536, 0, 0.9367], ["Te", "4i", 0.0962, 0, 0.8311], ["Te", "4i", 0.2429, 0, 0.1981], ["Te", "4i", 0.4217, 0, 0.6268]], "relaxed_in": "r²SCAN+rVV10", "starting_structure": "a calculated one, made by putting other elements into a structure from the Materials Project or the Crystallography Open Database and relaxing it with the learned potential PET-OMat"}, "ground_state": {"method": "r²SCAN+rVV10", "program": "dft", "energy_above_hull_meV_per_atom": 7, "magnetic_order": "none"}, "notes_on_the_results": {"notes": ["Every transition is moved up by 0.39 eV, which makes the least direct gap 1.08 eV, as in HSE06. The band gap in HSE06 is 0.89 eV, and without phonons nothing is absorbed between the two.", "The transition across r²SCAN+rVV10's least direct gap, at the zone-boundary point k = (1, 0, 0), is forbidden or nearly so: its Kane energy 2|p|²/m is under 0.01 eV. The first transition at that point whose mean Kane energy is 1 eV or more lies 0.13 eV higher.", "Some polarisation reaches 1 per μm at 1.08 eV, and at 1.24 eV all of them do, a spread of 0.16 eV. The first polarisation lies along b and the last at 18° from c, 90° apart.", "Up to 8 eV, the mean ε₂, smoothed by 0.1 eV, has a peak of 13 at 3.1 eV.", "Light of 589 nm lies above the direct gap, so the index there is the real part of a complex one, which we haven't tested and which can change fast with the wavelength. The mean index doesn't rise from 656 nm to 486, where it is 3.89 and 3.73, so it has no Abbe number.", "Sunlight (AM1.5G) offers 52.1 mA/cm² above the band gap of 0.89 eV, of which a film 500 nm thick on a mirror, with no reflection at its front, absorbs 43.9 by direct transitions. With only the radiative loss of a perfect absorber with that gap, a film's efficiency would be 24.1%.", "Spin–orbit coupling, which is left out, narrows the least direct gap by 0.10 eV, and may move the onsets by as much."]}, "run_times": {"this_property": ["HSE06 single point with band energies, 2 runs (12 atoms, 64 k-points): 74 s (bands at 1 k-point) and 1.7 min (bands at 6 k-points) on 16 vCPUs (AMD EPYC).", "HSE06 single point (12 atoms, 64 k-points): 5.2 min on 16 vCPUs (AMD EPYC).", "r²SCAN+rVV10 single point with independent-particle optics, 2 runs (12 atoms, 135 k-points): 20 s (1 k-point for the optics, 29 empty bands) and 6.8 min (70 empty bands, k·p interpolation between the k-points) on 16 vCPUs (AMD EPYC).", "Together these used 4.1 vCPU-hours."]}}